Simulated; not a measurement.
{"formula": "SrZn2Ti2O7", "space_group": "Imm2", "property": "band gap", "method": {"name": "HSE06, without phonons or spin–orbit coupling, but for the values that name the coupling", "program": "dft"}, "notes": ["HSE06's band edges were sought on its k-mesh, at points where the ground state's bands lie at or near their edges, and where its own levels pointed to a narrower gap. So a place that symmetry doesn't fix is usually taken from those bands, and is only rough.", "Coordinates of k are in the reciprocal axes of the conventional cell."], "structure": {"cell": {"a": 3.667, "b": 16.133, "c": 4.933}, "sites": [["Sr", "2a", 0, 0, 0], ["Zn", "4d", 0, 0.2736, 0.4591], ["Ti", "4d", 0, 0.3876, 0.9656], ["O", "2b", 0, 0.5, 0.8488], ["O", "4d", 0, 0.1179, 0.3637], ["O", "4d", 0, 0.2668, 0.8646], ["O", "4d", 0, 0.3928, 0.3286]], "relaxed_in": "r²SCAN", "starting_structure": "a calculated one from the Alexandria database"}, "values": {"band_gap_eV": 4.17, "gap_type": "indirect", "valence_top_at": "zone-boundary point k = (0.5, 0.5, 0.5)", "conduction_bottom_at": "zone-boundary point k = (0, 1, 0)", "least_direct_gap_eV": 4.84, "least_direct_gap_at": "near k = (0.4, 0, 0)", "band_gap_with_spin_orbit_eV": 4.17}, "ground_state": {"method": "r²SCAN", "program": "dft", "energy_above_hull_meV_per_atom": 56, "band_gap_eV": 2.93, "magnetic_order": "none"}, "notes_on_the_results": {"notes": ["Spin–orbit coupling doesn't change the gap in r²SCAN on this structure, and so is taken not to change HSE06's."], "on_the_method": {"known_error": "In our tests on 35 oxides of early transition metals to which it gave over 4 eV, HSE06's gap was always wider than the measured one, mostly an edge of absorption, by 1.0 eV on average."}}, "run_times": {"this_property": ["HSE06 single point with band energies (12 atoms, 72 k-points, bands at 4 k-points): 52 s on 16 vCPUs (AMD EPYC).", "r²SCAN+SOC single point with band energies (12 atoms, 72 k-points, with a search for the band edges over many further k-points): 31 s on 16 vCPUs (AMD EPYC).", "Together these used 22 vCPU-minutes.", "Of these, the runs added for a study of the band edges with spin–orbit coupling (methods run: r²SCAN+SOC) used 8.3 vCPU-minutes.", "A calculation may also rest on runs that weren't added for it."]}}